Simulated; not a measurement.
{"series": "H at one Ga vacancy (at Ga14, a vacancy of Ga) in a stack of amorphous SiO₂ on amorphous InGaZnO₄, by the number of passivating atoms", "what_changes": "the number of passivating atoms", "about": "These values are gathered from the members' own records, and the series may have further members that aren't given here. A pair of members is compared in the methods that have both. The methods disagree on it if two put it in opposite orders, each by more than any stated margin, and it's otherwise too close to tell if one is within that margin. Signs are counted likewise. A percentage is null where the mean size is within the margin. Agreement between methods doesn't show that they're right.", "quantities": [{"quantity": "the binding energy against the free atoms or radicals, in eV, with the Fermi level at mid-gap in amorphous InGaZnO₄", "methods_and_checks": ["Plane-wave PAW DFT, with waves that fade out about a cutoff of 510 eV and end at 561, the one k-point (¼, ¼, ¼) and 0.01 eV of Gaussian smearing. The meta-GGA r²SCAN and the screened hybrid HSE06 each relaxed all the atoms, at a fixed lattice. The learned potential PET-MAD proposed the forms. Each defect is in its lowest held charge, and a group such as OH is whole unless a note says otherwise. A layer's band edges are calculated apart, in the same functional on a k-mesh, and lined up by the potential at its inner atoms. They are the bulk material's, and lack a thin layer's confinement, though a monolayer's are those of the lone sheet. A crystal's have r²SCAN's shift from spin–orbit coupling, which nothing else has, and a glass's lie in the tails of its bands. Against 10 measured activation energies of H₂'s reaction with dangling bonds and of the H's loss, with zero-point terms, HSE06 was 0.35 eV off on average (16% of their size). That missed our marks, but beat predicting no change between like cases. The others' mean misses were: HISS 0.36 eV (17%), r²SCAN 0.39 eV (18%). At the Si and Ge of a channel, its barriers counted from H₂ in the gas were on average 0.33 eV too low (21%), and its energies to free an H atom 0.48 eV too high (18%). Some of the measured barriers count from H₂ dissolved in the oxide, which could move that first error by 0.1 eV (6%) either way. Those are all in Si, SiGe, SiC or SiO₂, and no other material's, passivant's or step's energy was checked. r²SCAN's anharmonic X–H stretches were on average 2.6% from 12 measured ones, some of them on free surfaces. That failed our check, as it did no better between like cases than predicting no change. Against 10 measured levels of dangling bonds at Si and SiC under SiO₂, HSE06 was 0.58 eV off on average (28% of the gap). That failed our check, as it did no better between like cases than predicting no change. On Si its +1/0 levels were on average 0.31 eV too low (28%), and its 0/−1 levels 0.13 eV too high (12%). On SiC those of a C adatom over a second-layer C, which may not be the measured centre, were 2.01 eV too high (62%). Against 46 measured levels of main-group defects in bulk crystals, placed in the middle of such stacks' channels, HSE06 gave a value for 43, and was 0.13 eV off on average (7% of the gap). That missed our marks, but beat predicting no change between like cases. Against 24 measured levels of transition metals placed likewise, HSE06 was 0.18 eV off on average (13% of the gap). That passed our check. Against 9 measured levels in insulators, which are less surely assigned, HSE06 gave a value for 7, and was 0.54 eV off on average (8% of the insulator's calculated gap), mostly too low. That missed our marks, but beat predicting no change between like cases. Against 36 measured valence offsets at insulators, HSE06 was 0.73 eV off on average (36% of their size), mostly too low. That missed our marks, but beat predicting no change between like cases. HSE06's isotropic hyperfine couplings were a median of 22% from 9 measured ones. That missed our marks, but beat predicting no change between like cases. For amorphous SiO₂ on amorphous InGaZnO₄, the HSE06 barrier for holes from amorphous InGaZnO₄ into amorphous SiO₂, as a mean over its interfaces, is 0.81 eV (51%) under one laboratory's measurement."], "members": [{"member": "H", "note": "At mid-gap HSE06 has the charge −1 when bare, and +1 with the passivant. Bare: In HSE06's charge +3 and +2 a neighbouring O has moved into the vacant site and left its own, which makes another defect. So a level between such a charge and another joins two different defects. Bare: In HSE06 these atoms have left their sites in the clean stack, by up to 2.1 Å: in charge +3, +2 and +1, O83; in charge −1, Ga5, Zn49, Zn56 and O83; in charge −2 and −3, Ga5, Zn49 and Zn56. The energies and levels of such a charge include that rearrangement. Bare: In HSE06's charge −1, −2 and −3 the stack has rebonded well beyond the defect, and an atom over 5 Å away has moved by over 1 Å. Its energy and levels include that rearrangement. With the passivant: In HSE06 these atoms have left their sites in the clean stack, by up to 2.3 Å: in charge +3 and +2, O83; in charge −1 and −2, Ga5, Zn49 and Zn56. The energies and levels of such a charge include that rearrangement. With the passivant: In charge −1 the atoms ended in different forms in HSE06 and r²SCAN, so part of their difference is one of structure. With the passivant: In HSE06's charge −1 and −2 the stack has rebonded well beyond the defect, and an atom over 5 Å away has moved by over 1 Å. Its energy and levels include that rearrangement.", "HSE06": 4.94, "HISS": 4.78, "r²SCAN": 4.72}, {"member": "2 H", "note": "At mid-gap HSE06 has the charge −1 when bare, and +1 with the passivant. Bare: In HSE06's charge +3 and +2 a neighbouring O has moved into the vacant site and left its own, which makes another defect. So a level between such a charge and another joins two different defects. Bare: In HSE06 these atoms have left their sites in the clean stack, by up to 2.1 Å: in charge +3, +2 and +1, O83; in charge −1, Ga5, Zn49, Zn56 and O83; in charge −2 and −3, Ga5, Zn49 and Zn56. The energies and levels of such a charge include that rearrangement. Bare: In HSE06's charge −1, −2 and −3 the stack has rebonded well beyond the defect, and an atom over 5 Å away has moved by over 1 Å. Its energy and levels include that rearrangement. With the passivant: In HSE06 these atoms have left their sites in the clean stack, by up to 2.4 Å: in charge +4 and +3, O83 and O188; in charge +1, Zn49 and O83; in charge −1, Zn49. The energies and levels of such a charge include that rearrangement. With the passivant: In charge 0 the atoms ended in different forms in HSE06 and r²SCAN, so part of their difference is one of structure. With the passivant: In HSE06's charge +1 and −1 the stack has rebonded well beyond the defect, and an atom over 5 Å away has moved by over 1 Å. Its energy and levels include that rearrangement. ", "HSE06": 9.72, "HISS": 9.92, "r²SCAN": 9.72}, {"member": "3 H", "note": "At mid-gap HSE06 has the charge −1 when bare, and 0 with the passivant. In HSE06's charge +6 the passivant has left the defect's own atoms, and bonds to O176, O194 and O224. In HSE06's charge +5 the passivant has left the defect's own atoms, and bonds to O176, O194 and O224. In HSE06's charge +4 the passivant has left the defect's own atoms, and bonds to O128, O176 and O224. Bare: In HSE06's charge +3 and +2 a neighbouring O has moved into the vacant site and left its own, which makes another defect. So a level between such a charge and another joins two different defects. Bare: In HSE06 these atoms have left their sites in the clean stack, by up to 2.1 Å: in charge +3, +2 and +1, O83; in charge −1, Ga5, Zn49, Zn56 and O83; in charge −2 and −3, Ga5, Zn49 and Zn56. The energies and levels of such a charge include that rearrangement. Bare: In HSE06's charge −1, −2 and −3 the stack has rebonded well beyond the defect, and an atom over 5 Å away has moved by over 1 Å. Its energy and levels include that rearrangement. Bare: In HSE06 the far atoms' potential fits the model of charge +3 poorly, so its correction is less sure. With the passivant: In HSE06's charge +6 and +5 a neighbouring O has moved into the vacant site and left its own, which makes another defect. So a level between such a charge and another joins two different defects. With the passivant: In HSE06 these atoms have left their sites in the clean stack, by up to 2.5 Å: in charge +6 and +5, In30, O83 and O188; in charge +4, In30, O72 and O83; in charge +2, Zn49, O72, O83 and O214; in charge 0, Zn49. The energies and levels of such a charge include that rearrangement. With the passivant: In charge +5 and 0 the atoms ended in different forms in HSE06 and r²SCAN, so part of their difference is one of structure. With the passivant: In HSE06's charge +6, +5, +4, +2 and 0 the stack has rebonded well beyond the defect, and an atom over 5 Å away has moved by over 1 Å. Its energy and levels include that rearrangement. With the passivant: In HSE06 the far atoms' potential fits the model of charge +6, +5 and +4 poorly, so its correction is less sure.", "HSE06": 13.84, "HISS": 14.21, "r²SCAN": 13.68}], "agreement": {"margin": 0.05, "all methods": {"on_each_member's_sign": {"agree": 3, "disagree": 0}, "on_each_pair's_order": {"agree": 3, "disagree": 0}}, "HISS against HSE06": {"on_each_member's_sign": {"agree": 3, "disagree": 0}, "on_each_pair's_order": {"agree": 3, "disagree": 0}, "mean_difference": 0.137, "mean_absolute_difference_as_percent_of_the_mean_size": 2.6, "mean_absolute_difference_in_changes_between_members_as_percent_of_their_mean_size": 6.0}, "r²SCAN against HSE06": {"on_each_member's_sign": {"agree": 3, "disagree": 0}, "on_each_pair's_order": {"agree": 3, "disagree": 0}, "mean_difference": -0.127, "mean_absolute_difference_as_percent_of_the_mean_size": 1.3, "mean_absolute_difference_in_changes_between_members_as_percent_of_their_mean_size": 2.5}}}, {"quantity": "the energy that passivation takes up, in eV, with atoms exchanged with their elements and the Fermi level at mid-gap in amorphous InGaZnO₄", "methods_and_checks": ["Plane-wave PAW DFT, with waves that fade out about a cutoff of 510 eV and end at 561, the one k-point (¼, ¼, ¼) and 0.01 eV of Gaussian smearing. The meta-GGA r²SCAN and the screened hybrid HSE06 each relaxed all the atoms, at a fixed lattice. The learned potential PET-MAD proposed the forms. Each defect is in its lowest held charge, and a group such as OH is whole unless a note says otherwise. A layer's band edges are calculated apart, in the same functional on a k-mesh, and lined up by the potential at its inner atoms. They are the bulk material's, and lack a thin layer's confinement, though a monolayer's are those of the lone sheet. A crystal's have r²SCAN's shift from spin–orbit coupling, which nothing else has, and a glass's lie in the tails of its bands. Against 10 measured activation energies of H₂'s reaction with dangling bonds and of the H's loss, with zero-point terms, HSE06 was 0.35 eV off on average (16% of their size). That missed our marks, but beat predicting no change between like cases. The others' mean misses were: HISS 0.36 eV (17%), r²SCAN 0.39 eV (18%). At the Si and Ge of a channel, its barriers counted from H₂ in the gas were on average 0.33 eV too low (21%), and its energies to free an H atom 0.48 eV too high (18%). Some of the measured barriers count from H₂ dissolved in the oxide, which could move that first error by 0.1 eV (6%) either way. Those are all in Si, SiGe, SiC or SiO₂, and no other material's, passivant's or step's energy was checked. r²SCAN's anharmonic X–H stretches were on average 2.6% from 12 measured ones, some of them on free surfaces. That failed our check, as it did no better between like cases than predicting no change. Against 10 measured levels of dangling bonds at Si and SiC under SiO₂, HSE06 was 0.58 eV off on average (28% of the gap). That failed our check, as it did no better between like cases than predicting no change. On Si its +1/0 levels were on average 0.31 eV too low (28%), and its 0/−1 levels 0.13 eV too high (12%). On SiC those of a C adatom over a second-layer C, which may not be the measured centre, were 2.01 eV too high (62%). Against 46 measured levels of main-group defects in bulk crystals, placed in the middle of such stacks' channels, HSE06 gave a value for 43, and was 0.13 eV off on average (7% of the gap). That missed our marks, but beat predicting no change between like cases. Against 24 measured levels of transition metals placed likewise, HSE06 was 0.18 eV off on average (13% of the gap). That passed our check. Against 9 measured levels in insulators, which are less surely assigned, HSE06 gave a value for 7, and was 0.54 eV off on average (8% of the insulator's calculated gap), mostly too low. That missed our marks, but beat predicting no change between like cases. Against 36 measured valence offsets at insulators, HSE06 was 0.73 eV off on average (36% of their size), mostly too low. That missed our marks, but beat predicting no change between like cases. HSE06's isotropic hyperfine couplings were a median of 22% from 9 measured ones. That missed our marks, but beat predicting no change between like cases. For amorphous SiO₂ on amorphous InGaZnO₄, the HSE06 barrier for holes from amorphous InGaZnO₄ into amorphous SiO₂, as a mean over its interfaces, is 0.81 eV (51%) under one laboratory's measurement."], "members": [{"member": "H", "note": "At mid-gap HSE06 has the charge −1 when bare, and +1 with the passivant. Bare: In HSE06's charge +3 and +2 a neighbouring O has moved into the vacant site and left its own, which makes another defect. So a level between such a charge and another joins two different defects. Bare: In HSE06 these atoms have left their sites in the clean stack, by up to 2.1 Å: in charge +3, +2 and +1, O83; in charge −1, Ga5, Zn49, Zn56 and O83; in charge −2 and −3, Ga5, Zn49 and Zn56. The energies and levels of such a charge include that rearrangement. Bare: In HSE06's charge −1, −2 and −3 the stack has rebonded well beyond the defect, and an atom over 5 Å away has moved by over 1 Å. Its energy and levels include that rearrangement. With the passivant: In HSE06 these atoms have left their sites in the clean stack, by up to 2.3 Å: in charge +3 and +2, O83; in charge −1 and −2, Ga5, Zn49 and Zn56. The energies and levels of such a charge include that rearrangement. With the passivant: In charge −1 the atoms ended in different forms in HSE06 and r²SCAN, so part of their difference is one of structure. With the passivant: In HSE06's charge −1 and −2 the stack has rebonded well beyond the defect, and an atom over 5 Å away has moved by over 1 Å. Its energy and levels include that rearrangement."}, {"member": "2 H", "note": "At mid-gap HSE06 has the charge −1 when bare, and +1 with the passivant. Bare: In HSE06's charge +3 and +2 a neighbouring O has moved into the vacant site and left its own, which makes another defect. So a level between such a charge and another joins two different defects. Bare: In HSE06 these atoms have left their sites in the clean stack, by up to 2.1 Å: in charge +3, +2 and +1, O83; in charge −1, Ga5, Zn49, Zn56 and O83; in charge −2 and −3, Ga5, Zn49 and Zn56. The energies and levels of such a charge include that rearrangement. Bare: In HSE06's charge −1, −2 and −3 the stack has rebonded well beyond the defect, and an atom over 5 Å away has moved by over 1 Å. Its energy and levels include that rearrangement. With the passivant: In HSE06 these atoms have left their sites in the clean stack, by up to 2.4 Å: in charge +4 and +3, O83 and O188; in charge +1, Zn49 and O83; in charge −1, Zn49. The energies and levels of such a charge include that rearrangement. With the passivant: In charge 0 the atoms ended in different forms in HSE06 and r²SCAN, so part of their difference is one of structure. With the passivant: In HSE06's charge +1 and −1 the stack has rebonded well beyond the defect, and an atom over 5 Å away has moved by over 1 Å. Its energy and levels include that rearrangement. ", "HSE06": -5.19, "HISS": -5.39, "r²SCAN": -5.05}, {"member": "3 H", "note": "At mid-gap HSE06 has the charge −1 when bare, and 0 with the passivant. In HSE06's charge +6 the passivant has left the defect's own atoms, and bonds to O176, O194 and O224. In HSE06's charge +5 the passivant has left the defect's own atoms, and bonds to O176, O194 and O224. In HSE06's charge +4 the passivant has left the defect's own atoms, and bonds to O128, O176 and O224. Bare: In HSE06's charge +3 and +2 a neighbouring O has moved into the vacant site and left its own, which makes another defect. So a level between such a charge and another joins two different defects. Bare: In HSE06 these atoms have left their sites in the clean stack, by up to 2.1 Å: in charge +3, +2 and +1, O83; in charge −1, Ga5, Zn49, Zn56 and O83; in charge −2 and −3, Ga5, Zn49 and Zn56. The energies and levels of such a charge include that rearrangement. Bare: In HSE06's charge −1, −2 and −3 the stack has rebonded well beyond the defect, and an atom over 5 Å away has moved by over 1 Å. Its energy and levels include that rearrangement. Bare: In HSE06 the far atoms' potential fits the model of charge +3 poorly, so its correction is less sure. With the passivant: In HSE06's charge +6 and +5 a neighbouring O has moved into the vacant site and left its own, which makes another defect. So a level between such a charge and another joins two different defects. With the passivant: In HSE06 these atoms have left their sites in the clean stack, by up to 2.5 Å: in charge +6 and +5, In30, O83 and O188; in charge +4, In30, O72 and O83; in charge +2, Zn49, O72, O83 and O214; in charge 0, Zn49. The energies and levels of such a charge include that rearrangement. With the passivant: In charge +5 and 0 the atoms ended in different forms in HSE06 and r²SCAN, so part of their difference is one of structure. With the passivant: In HSE06's charge +6, +5, +4, +2 and 0 the stack has rebonded well beyond the defect, and an atom over 5 Å away has moved by over 1 Å. Its energy and levels include that rearrangement. With the passivant: In HSE06 the far atoms' potential fits the model of charge +6, +5 and +4 poorly, so its correction is less sure.", "HSE06": -7.04, "HISS": -7.43, "r²SCAN": -6.67}]}, {"quantity": "the level +3/+2 with the passivant, in eV over the valence edge of amorphous InGaZnO₄", "methods_and_checks": ["Plane-wave PAW DFT, with waves that fade out about a cutoff of 510 eV and end at 561, the one k-point (¼, ¼, ¼) and 0.01 eV of Gaussian smearing. The meta-GGA r²SCAN and the screened hybrid HSE06 each relaxed all the atoms, at a fixed lattice. The learned potential PET-MAD proposed the forms. Each defect is in its lowest held charge, and a group such as OH is whole unless a note says otherwise. A layer's band edges are calculated apart, in the same functional on a k-mesh, and lined up by the potential at its inner atoms. They are the bulk material's, and lack a thin layer's confinement, though a monolayer's are those of the lone sheet. A crystal's have r²SCAN's shift from spin–orbit coupling, which nothing else has, and a glass's lie in the tails of its bands. Against 10 measured activation energies of H₂'s reaction with dangling bonds and of the H's loss, with zero-point terms, HSE06 was 0.35 eV off on average (16% of their size). That missed our marks, but beat predicting no change between like cases. The others' mean misses were: HISS 0.36 eV (17%), r²SCAN 0.39 eV (18%). At the Si and Ge of a channel, its barriers counted from H₂ in the gas were on average 0.33 eV too low (21%), and its energies to free an H atom 0.48 eV too high (18%). Some of the measured barriers count from H₂ dissolved in the oxide, which could move that first error by 0.1 eV (6%) either way. Those are all in Si, SiGe, SiC or SiO₂, and no other material's, passivant's or step's energy was checked. r²SCAN's anharmonic X–H stretches were on average 2.6% from 12 measured ones, some of them on free surfaces. That failed our check, as it did no better between like cases than predicting no change. Against 10 measured levels of dangling bonds at Si and SiC under SiO₂, HSE06 was 0.58 eV off on average (28% of the gap). That failed our check, as it did no better between like cases than predicting no change. On Si its +1/0 levels were on average 0.31 eV too low (28%), and its 0/−1 levels 0.13 eV too high (12%). On SiC those of a C adatom over a second-layer C, which may not be the measured centre, were 2.01 eV too high (62%). Against 46 measured levels of main-group defects in bulk crystals, placed in the middle of such stacks' channels, HSE06 gave a value for 43, and was 0.13 eV off on average (7% of the gap). That missed our marks, but beat predicting no change between like cases. Against 24 measured levels of transition metals placed likewise, HSE06 was 0.18 eV off on average (13% of the gap). That passed our check. Against 9 measured levels in insulators, which are less surely assigned, HSE06 gave a value for 7, and was 0.54 eV off on average (8% of the insulator's calculated gap), mostly too low. That missed our marks, but beat predicting no change between like cases. Against 36 measured valence offsets at insulators, HSE06 was 0.73 eV off on average (36% of their size), mostly too low. That missed our marks, but beat predicting no change between like cases. HSE06's isotropic hyperfine couplings were a median of 22% from 9 measured ones. That missed our marks, but beat predicting no change between like cases. For amorphous SiO₂ on amorphous InGaZnO₄, the HSE06 barrier for holes from amorphous InGaZnO₄ into amorphous SiO₂, as a mean over its interfaces, is 0.81 eV (51%) under one laboratory's measurement."], "members": [{"member": "H", "note": "Bare: In HSE06's charge +3 and +2 a neighbouring O has moved into the vacant site and left its own, which makes another defect. So a level between such a charge and another joins two different defects. Bare: In HSE06 these atoms have left their sites in the clean stack, by up to 2.1 Å: in charge +3, +2 and +1, O83; in charge −1, Ga5, Zn49, Zn56 and O83; in charge −2 and −3, Ga5, Zn49 and Zn56. The energies and levels of such a charge include that rearrangement. Bare: In HSE06's charge −1, −2 and −3 the stack has rebonded well beyond the defect, and an atom over 5 Å away has moved by over 1 Å. Its energy and levels include that rearrangement. With the passivant: In HSE06 these atoms have left their sites in the clean stack, by up to 2.3 Å: in charge +3 and +2, O83; in charge −1 and −2, Ga5, Zn49 and Zn56. The energies and levels of such a charge include that rearrangement. With the passivant: In charge −1 the atoms ended in different forms in HSE06 and r²SCAN, so part of their difference is one of structure. With the passivant: In HSE06's charge −1 and −2 the stack has rebonded well beyond the defect, and an atom over 5 Å away has moved by over 1 Å. Its energy and levels include that rearrangement.", "HSE06": 0.4, "HISS": 0.8, "TASK": -0.45, "r²SCAN": -0.47}, {"member": "2 H", "note": "In HSE06 these two charges are never the lowest together. Bare: In HSE06's charge +3 and +2 a neighbouring O has moved into the vacant site and left its own, which makes another defect. So a level between such a charge and another joins two different defects. Bare: In HSE06 these atoms have left their sites in the clean stack, by up to 2.1 Å: in charge +3, +2 and +1, O83; in charge −1, Ga5, Zn49, Zn56 and O83; in charge −2 and −3, Ga5, Zn49 and Zn56. The energies and levels of such a charge include that rearrangement. Bare: In HSE06's charge −1, −2 and −3 the stack has rebonded well beyond the defect, and an atom over 5 Å away has moved by over 1 Å. Its energy and levels include that rearrangement. With the passivant: In HSE06 these atoms have left their sites in the clean stack, by up to 2.4 Å: in charge +4 and +3, O83 and O188; in charge +1, Zn49 and O83; in charge −1, Zn49. The energies and levels of such a charge include that rearrangement. With the passivant: In charge 0 the atoms ended in different forms in HSE06 and r²SCAN, so part of their difference is one of structure. With the passivant: In HSE06's charge +1 and −1 the stack has rebonded well beyond the defect, and an atom over 5 Å away has moved by over 1 Å. Its energy and levels include that rearrangement. ", "HSE06": 1.21, "HISS": 1.7, "r²SCAN": -0.25}], "agreement": {"margin": 0.05, "HISS against HSE06": {"on_each_member's_sign": {"agree": 2, "disagree": 0}, "on_each_pair's_order": {"agree": 1, "disagree": 0}, "mean_difference": 0.445, "mean_absolute_difference_as_percent_of_the_mean_size": 55.3, "mean_absolute_difference_in_changes_between_members_as_percent_of_their_mean_size": 11.1}, "r²SCAN against HSE06": {"on_each_member's_sign": {"agree": 0, "disagree": 2}, "on_each_pair's_order": {"agree": 1, "disagree": 0}, "mean_difference": -1.17, "mean_absolute_difference_as_percent_of_the_mean_size": 144.7, "mean_absolute_difference_in_changes_between_members_as_percent_of_their_mean_size": 72.8}}}, {"quantity": "the level +2/+1 with the passivant, in eV over the valence edge of amorphous InGaZnO₄", "methods_and_checks": ["Plane-wave PAW DFT, with waves that fade out about a cutoff of 510 eV and end at 561, the one k-point (¼, ¼, ¼) and 0.01 eV of Gaussian smearing. The meta-GGA r²SCAN and the screened hybrid HSE06 each relaxed all the atoms, at a fixed lattice. The learned potential PET-MAD proposed the forms. Each defect is in its lowest held charge, and a group such as OH is whole unless a note says otherwise. A layer's band edges are calculated apart, in the same functional on a k-mesh, and lined up by the potential at its inner atoms. They are the bulk material's, and lack a thin layer's confinement, though a monolayer's are those of the lone sheet. A crystal's have r²SCAN's shift from spin–orbit coupling, which nothing else has, and a glass's lie in the tails of its bands. Against 10 measured activation energies of H₂'s reaction with dangling bonds and of the H's loss, with zero-point terms, HSE06 was 0.35 eV off on average (16% of their size). That missed our marks, but beat predicting no change between like cases. The others' mean misses were: HISS 0.36 eV (17%), r²SCAN 0.39 eV (18%). At the Si and Ge of a channel, its barriers counted from H₂ in the gas were on average 0.33 eV too low (21%), and its energies to free an H atom 0.48 eV too high (18%). Some of the measured barriers count from H₂ dissolved in the oxide, which could move that first error by 0.1 eV (6%) either way. Those are all in Si, SiGe, SiC or SiO₂, and no other material's, passivant's or step's energy was checked. r²SCAN's anharmonic X–H stretches were on average 2.6% from 12 measured ones, some of them on free surfaces. That failed our check, as it did no better between like cases than predicting no change. Against 10 measured levels of dangling bonds at Si and SiC under SiO₂, HSE06 was 0.58 eV off on average (28% of the gap). That failed our check, as it did no better between like cases than predicting no change. On Si its +1/0 levels were on average 0.31 eV too low (28%), and its 0/−1 levels 0.13 eV too high (12%). On SiC those of a C adatom over a second-layer C, which may not be the measured centre, were 2.01 eV too high (62%). Against 46 measured levels of main-group defects in bulk crystals, placed in the middle of such stacks' channels, HSE06 gave a value for 43, and was 0.13 eV off on average (7% of the gap). That missed our marks, but beat predicting no change between like cases. Against 24 measured levels of transition metals placed likewise, HSE06 was 0.18 eV off on average (13% of the gap). That passed our check. Against 9 measured levels in insulators, which are less surely assigned, HSE06 gave a value for 7, and was 0.54 eV off on average (8% of the insulator's calculated gap), mostly too low. That missed our marks, but beat predicting no change between like cases. Against 36 measured valence offsets at insulators, HSE06 was 0.73 eV off on average (36% of their size), mostly too low. That missed our marks, but beat predicting no change between like cases. HSE06's isotropic hyperfine couplings were a median of 22% from 9 measured ones. That missed our marks, but beat predicting no change between like cases. For amorphous SiO₂ on amorphous InGaZnO₄, the HSE06 barrier for holes from amorphous InGaZnO₄ into amorphous SiO₂, as a mean over its interfaces, is 0.81 eV (51%) under one laboratory's measurement."], "members": [{"member": "H", "note": "Bare: In HSE06's charge +3 and +2 a neighbouring O has moved into the vacant site and left its own, which makes another defect. So a level between such a charge and another joins two different defects. Bare: In HSE06 these atoms have left their sites in the clean stack, by up to 2.1 Å: in charge +3, +2 and +1, O83; in charge −1, Ga5, Zn49, Zn56 and O83; in charge −2 and −3, Ga5, Zn49 and Zn56. The energies and levels of such a charge include that rearrangement. Bare: In HSE06's charge −1, −2 and −3 the stack has rebonded well beyond the defect, and an atom over 5 Å away has moved by over 1 Å. Its energy and levels include that rearrangement. With the passivant: In HSE06 these atoms have left their sites in the clean stack, by up to 2.3 Å: in charge +3 and +2, O83; in charge −1 and −2, Ga5, Zn49 and Zn56. The energies and levels of such a charge include that rearrangement. With the passivant: In charge −1 the atoms ended in different forms in HSE06 and r²SCAN, so part of their difference is one of structure. With the passivant: In HSE06's charge −1 and −2 the stack has rebonded well beyond the defect, and an atom over 5 Å away has moved by over 1 Å. Its energy and levels include that rearrangement.", "HSE06": 1.12, "HISS": 1.58, "TASK": -0.22, "r²SCAN": 0.21}, {"member": "2 H", "note": "In HSE06 these two charges are never the lowest together. Bare: In HSE06's charge +3 and +2 a neighbouring O has moved into the vacant site and left its own, which makes another defect. So a level between such a charge and another joins two different defects. Bare: In HSE06 these atoms have left their sites in the clean stack, by up to 2.1 Å: in charge +3, +2 and +1, O83; in charge −1, Ga5, Zn49, Zn56 and O83; in charge −2 and −3, Ga5, Zn49 and Zn56. The energies and levels of such a charge include that rearrangement. Bare: In HSE06's charge −1, −2 and −3 the stack has rebonded well beyond the defect, and an atom over 5 Å away has moved by over 1 Å. Its energy and levels include that rearrangement. With the passivant: In HSE06 these atoms have left their sites in the clean stack, by up to 2.4 Å: in charge +4 and +3, O83 and O188; in charge +1, Zn49 and O83; in charge −1, Zn49. The energies and levels of such a charge include that rearrangement. With the passivant: In charge 0 the atoms ended in different forms in HSE06 and r²SCAN, so part of their difference is one of structure. With the passivant: In HSE06's charge +1 and −1 the stack has rebonded well beyond the defect, and an atom over 5 Å away has moved by over 1 Å. Its energy and levels include that rearrangement. "}, {"member": "3 H", "note": "In HSE06 these two charges are never the lowest together. In HSE06's charge +6 the passivant has left the defect's own atoms, and bonds to O176, O194 and O224. In HSE06's charge +5 the passivant has left the defect's own atoms, and bonds to O176, O194 and O224. In HSE06's charge +4 the passivant has left the defect's own atoms, and bonds to O128, O176 and O224. Bare: In HSE06's charge +3 and +2 a neighbouring O has moved into the vacant site and left its own, which makes another defect. So a level between such a charge and another joins two different defects. Bare: In HSE06 these atoms have left their sites in the clean stack, by up to 2.1 Å: in charge +3, +2 and +1, O83; in charge −1, Ga5, Zn49, Zn56 and O83; in charge −2 and −3, Ga5, Zn49 and Zn56. The energies and levels of such a charge include that rearrangement. Bare: In HSE06's charge −1, −2 and −3 the stack has rebonded well beyond the defect, and an atom over 5 Å away has moved by over 1 Å. Its energy and levels include that rearrangement. Bare: In HSE06 the far atoms' potential fits the model of charge +3 poorly, so its correction is less sure. With the passivant: In HSE06's charge +6 and +5 a neighbouring O has moved into the vacant site and left its own, which makes another defect. So a level between such a charge and another joins two different defects. With the passivant: In HSE06 these atoms have left their sites in the clean stack, by up to 2.5 Å: in charge +6 and +5, In30, O83 and O188; in charge +4, In30, O72 and O83; in charge +2, Zn49, O72, O83 and O214; in charge 0, Zn49. The energies and levels of such a charge include that rearrangement. With the passivant: In charge +5 and 0 the atoms ended in different forms in HSE06 and r²SCAN, so part of their difference is one of structure. With the passivant: In HSE06's charge +6, +5, +4, +2 and 0 the stack has rebonded well beyond the defect, and an atom over 5 Å away has moved by over 1 Å. Its energy and levels include that rearrangement. With the passivant: In HSE06 the far atoms' potential fits the model of charge +6, +5 and +4 poorly, so its correction is less sure."}]}, {"quantity": "the level +1/0 with the passivant, in eV over the valence edge of amorphous InGaZnO₄", "methods_and_checks": ["Plane-wave PAW DFT, with waves that fade out about a cutoff of 510 eV and end at 561, the one k-point (¼, ¼, ¼) and 0.01 eV of Gaussian smearing. The meta-GGA r²SCAN and the screened hybrid HSE06 each relaxed all the atoms, at a fixed lattice. The learned potential PET-MAD proposed the forms. Each defect is in its lowest held charge, and a group such as OH is whole unless a note says otherwise. A layer's band edges are calculated apart, in the same functional on a k-mesh, and lined up by the potential at its inner atoms. They are the bulk material's, and lack a thin layer's confinement, though a monolayer's are those of the lone sheet. A crystal's have r²SCAN's shift from spin–orbit coupling, which nothing else has, and a glass's lie in the tails of its bands. Against 10 measured activation energies of H₂'s reaction with dangling bonds and of the H's loss, with zero-point terms, HSE06 was 0.35 eV off on average (16% of their size). That missed our marks, but beat predicting no change between like cases. The others' mean misses were: HISS 0.36 eV (17%), r²SCAN 0.39 eV (18%). At the Si and Ge of a channel, its barriers counted from H₂ in the gas were on average 0.33 eV too low (21%), and its energies to free an H atom 0.48 eV too high (18%). Some of the measured barriers count from H₂ dissolved in the oxide, which could move that first error by 0.1 eV (6%) either way. Those are all in Si, SiGe, SiC or SiO₂, and no other material's, passivant's or step's energy was checked. r²SCAN's anharmonic X–H stretches were on average 2.6% from 12 measured ones, some of them on free surfaces. That failed our check, as it did no better between like cases than predicting no change. Against 10 measured levels of dangling bonds at Si and SiC under SiO₂, HSE06 was 0.58 eV off on average (28% of the gap). That failed our check, as it did no better between like cases than predicting no change. On Si its +1/0 levels were on average 0.31 eV too low (28%), and its 0/−1 levels 0.13 eV too high (12%). On SiC those of a C adatom over a second-layer C, which may not be the measured centre, were 2.01 eV too high (62%). Against 46 measured levels of main-group defects in bulk crystals, placed in the middle of such stacks' channels, HSE06 gave a value for 43, and was 0.13 eV off on average (7% of the gap). That missed our marks, but beat predicting no change between like cases. Against 24 measured levels of transition metals placed likewise, HSE06 was 0.18 eV off on average (13% of the gap). That passed our check. Against 9 measured levels in insulators, which are less surely assigned, HSE06 gave a value for 7, and was 0.54 eV off on average (8% of the insulator's calculated gap), mostly too low. That missed our marks, but beat predicting no change between like cases. Against 36 measured valence offsets at insulators, HSE06 was 0.73 eV off on average (36% of their size), mostly too low. That missed our marks, but beat predicting no change between like cases. HSE06's isotropic hyperfine couplings were a median of 22% from 9 measured ones. That missed our marks, but beat predicting no change between like cases. For amorphous SiO₂ on amorphous InGaZnO₄, the HSE06 barrier for holes from amorphous InGaZnO₄ into amorphous SiO₂, as a mean over its interfaces, is 0.81 eV (51%) under one laboratory's measurement."], "members": [{"member": "H", "note": "Bare: In HSE06's charge +3 and +2 a neighbouring O has moved into the vacant site and left its own, which makes another defect. So a level between such a charge and another joins two different defects. Bare: In HSE06 these atoms have left their sites in the clean stack, by up to 2.1 Å: in charge +3, +2 and +1, O83; in charge −1, Ga5, Zn49, Zn56 and O83; in charge −2 and −3, Ga5, Zn49 and Zn56. The energies and levels of such a charge include that rearrangement. Bare: In HSE06's charge −1, −2 and −3 the stack has rebonded well beyond the defect, and an atom over 5 Å away has moved by over 1 Å. Its energy and levels include that rearrangement. With the passivant: In HSE06 these atoms have left their sites in the clean stack, by up to 2.3 Å: in charge +3 and +2, O83; in charge −1 and −2, Ga5, Zn49 and Zn56. The energies and levels of such a charge include that rearrangement. With the passivant: In charge −1 the atoms ended in different forms in HSE06 and r²SCAN, so part of their difference is one of structure. With the passivant: In HSE06's charge −1 and −2 the stack has rebonded well beyond the defect, and an atom over 5 Å away has moved by over 1 Å. Its energy and levels include that rearrangement.", "HSE06": 1.35, "HISS": 1.76, "TASK": 0.52, "r²SCAN": 0.39}, {"member": "2 H", "note": "In HSE06 these two charges are never the lowest together. Bare: In HSE06's charge +3 and +2 a neighbouring O has moved into the vacant site and left its own, which makes another defect. So a level between such a charge and another joins two different defects. Bare: In HSE06 these atoms have left their sites in the clean stack, by up to 2.1 Å: in charge +3, +2 and +1, O83; in charge −1, Ga5, Zn49, Zn56 and O83; in charge −2 and −3, Ga5, Zn49 and Zn56. The energies and levels of such a charge include that rearrangement. Bare: In HSE06's charge −1, −2 and −3 the stack has rebonded well beyond the defect, and an atom over 5 Å away has moved by over 1 Å. Its energy and levels include that rearrangement. With the passivant: In HSE06 these atoms have left their sites in the clean stack, by up to 2.4 Å: in charge +4 and +3, O83 and O188; in charge +1, Zn49 and O83; in charge −1, Zn49. The energies and levels of such a charge include that rearrangement. With the passivant: In charge 0 the atoms ended in different forms in HSE06 and r²SCAN, so part of their difference is one of structure. With the passivant: In HSE06's charge +1 and −1 the stack has rebonded well beyond the defect, and an atom over 5 Å away has moved by over 1 Å. Its energy and levels include that rearrangement. "}, {"member": "3 H", "note": "In HSE06 these two charges are never the lowest together. In HSE06's charge +6 the passivant has left the defect's own atoms, and bonds to O176, O194 and O224. In HSE06's charge +5 the passivant has left the defect's own atoms, and bonds to O176, O194 and O224. In HSE06's charge +4 the passivant has left the defect's own atoms, and bonds to O128, O176 and O224. Bare: In HSE06's charge +3 and +2 a neighbouring O has moved into the vacant site and left its own, which makes another defect. So a level between such a charge and another joins two different defects. Bare: In HSE06 these atoms have left their sites in the clean stack, by up to 2.1 Å: in charge +3, +2 and +1, O83; in charge −1, Ga5, Zn49, Zn56 and O83; in charge −2 and −3, Ga5, Zn49 and Zn56. The energies and levels of such a charge include that rearrangement. Bare: In HSE06's charge −1, −2 and −3 the stack has rebonded well beyond the defect, and an atom over 5 Å away has moved by over 1 Å. Its energy and levels include that rearrangement. Bare: In HSE06 the far atoms' potential fits the model of charge +3 poorly, so its correction is less sure. With the passivant: In HSE06's charge +6 and +5 a neighbouring O has moved into the vacant site and left its own, which makes another defect. So a level between such a charge and another joins two different defects. With the passivant: In HSE06 these atoms have left their sites in the clean stack, by up to 2.5 Å: in charge +6 and +5, In30, O83 and O188; in charge +4, In30, O72 and O83; in charge +2, Zn49, O72, O83 and O214; in charge 0, Zn49. The energies and levels of such a charge include that rearrangement. With the passivant: In charge +5 and 0 the atoms ended in different forms in HSE06 and r²SCAN, so part of their difference is one of structure. With the passivant: In HSE06's charge +6, +5, +4, +2 and 0 the stack has rebonded well beyond the defect, and an atom over 5 Å away has moved by over 1 Å. Its energy and levels include that rearrangement. With the passivant: In HSE06 the far atoms' potential fits the model of charge +6, +5 and +4 poorly, so its correction is less sure.", "HISS": -0.03, "r²SCAN": -1.13}]}, {"quantity": "the level 0/−1 with the passivant, in eV over the valence edge of amorphous InGaZnO₄", "methods_and_checks": ["Plane-wave PAW DFT, with waves that fade out about a cutoff of 510 eV and end at 561, the one k-point (¼, ¼, ¼) and 0.01 eV of Gaussian smearing. The meta-GGA r²SCAN and the screened hybrid HSE06 each relaxed all the atoms, at a fixed lattice. The learned potential PET-MAD proposed the forms. Each defect is in its lowest held charge, and a group such as OH is whole unless a note says otherwise. A layer's band edges are calculated apart, in the same functional on a k-mesh, and lined up by the potential at its inner atoms. They are the bulk material's, and lack a thin layer's confinement, though a monolayer's are those of the lone sheet. A crystal's have r²SCAN's shift from spin–orbit coupling, which nothing else has, and a glass's lie in the tails of its bands. Against 10 measured activation energies of H₂'s reaction with dangling bonds and of the H's loss, with zero-point terms, HSE06 was 0.35 eV off on average (16% of their size). That missed our marks, but beat predicting no change between like cases. The others' mean misses were: HISS 0.36 eV (17%), r²SCAN 0.39 eV (18%). At the Si and Ge of a channel, its barriers counted from H₂ in the gas were on average 0.33 eV too low (21%), and its energies to free an H atom 0.48 eV too high (18%). Some of the measured barriers count from H₂ dissolved in the oxide, which could move that first error by 0.1 eV (6%) either way. Those are all in Si, SiGe, SiC or SiO₂, and no other material's, passivant's or step's energy was checked. r²SCAN's anharmonic X–H stretches were on average 2.6% from 12 measured ones, some of them on free surfaces. That failed our check, as it did no better between like cases than predicting no change. Against 10 measured levels of dangling bonds at Si and SiC under SiO₂, HSE06 was 0.58 eV off on average (28% of the gap). That failed our check, as it did no better between like cases than predicting no change. On Si its +1/0 levels were on average 0.31 eV too low (28%), and its 0/−1 levels 0.13 eV too high (12%). On SiC those of a C adatom over a second-layer C, which may not be the measured centre, were 2.01 eV too high (62%). Against 46 measured levels of main-group defects in bulk crystals, placed in the middle of such stacks' channels, HSE06 gave a value for 43, and was 0.13 eV off on average (7% of the gap). That missed our marks, but beat predicting no change between like cases. Against 24 measured levels of transition metals placed likewise, HSE06 was 0.18 eV off on average (13% of the gap). That passed our check. Against 9 measured levels in insulators, which are less surely assigned, HSE06 gave a value for 7, and was 0.54 eV off on average (8% of the insulator's calculated gap), mostly too low. That missed our marks, but beat predicting no change between like cases. Against 36 measured valence offsets at insulators, HSE06 was 0.73 eV off on average (36% of their size), mostly too low. That missed our marks, but beat predicting no change between like cases. HSE06's isotropic hyperfine couplings were a median of 22% from 9 measured ones. That missed our marks, but beat predicting no change between like cases. For amorphous SiO₂ on amorphous InGaZnO₄, the HSE06 barrier for holes from amorphous InGaZnO₄ into amorphous SiO₂, as a mean over its interfaces, is 0.81 eV (51%) under one laboratory's measurement."], "members": [{"member": "H", "note": "In HSE06 these two charges are never the lowest together. Bare: In HSE06's charge +3 and +2 a neighbouring O has moved into the vacant site and left its own, which makes another defect. So a level between such a charge and another joins two different defects. Bare: In HSE06 these atoms have left their sites in the clean stack, by up to 2.1 Å: in charge +3, +2 and +1, O83; in charge −1, Ga5, Zn49, Zn56 and O83; in charge −2 and −3, Ga5, Zn49 and Zn56. The energies and levels of such a charge include that rearrangement. Bare: In HSE06's charge −1, −2 and −3 the stack has rebonded well beyond the defect, and an atom over 5 Å away has moved by over 1 Å. Its energy and levels include that rearrangement. With the passivant: In HSE06 these atoms have left their sites in the clean stack, by up to 2.3 Å: in charge +3 and +2, O83; in charge −1 and −2, Ga5, Zn49 and Zn56. The energies and levels of such a charge include that rearrangement. With the passivant: In charge −1 the atoms ended in different forms in HSE06 and r²SCAN, so part of their difference is one of structure. With the passivant: In HSE06's charge −1 and −2 the stack has rebonded well beyond the defect, and an atom over 5 Å away has moved by over 1 Å. Its energy and levels include that rearrangement.", "r²SCAN": 1.1}, {"member": "2 H", "note": "In HSE06 these two charges are never the lowest together. Bare: In HSE06's charge +3 and +2 a neighbouring O has moved into the vacant site and left its own, which makes another defect. So a level between such a charge and another joins two different defects. Bare: In HSE06 these atoms have left their sites in the clean stack, by up to 2.1 Å: in charge +3, +2 and +1, O83; in charge −1, Ga5, Zn49, Zn56 and O83; in charge −2 and −3, Ga5, Zn49 and Zn56. The energies and levels of such a charge include that rearrangement. Bare: In HSE06's charge −1, −2 and −3 the stack has rebonded well beyond the defect, and an atom over 5 Å away has moved by over 1 Å. Its energy and levels include that rearrangement. With the passivant: In HSE06 these atoms have left their sites in the clean stack, by up to 2.4 Å: in charge +4 and +3, O83 and O188; in charge +1, Zn49 and O83; in charge −1, Zn49. The energies and levels of such a charge include that rearrangement. With the passivant: In charge 0 the atoms ended in different forms in HSE06 and r²SCAN, so part of their difference is one of structure. With the passivant: In HSE06's charge +1 and −1 the stack has rebonded well beyond the defect, and an atom over 5 Å away has moved by over 1 Å. Its energy and levels include that rearrangement. "}]}]}